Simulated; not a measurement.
{"formula": "Na2BaPuCl8", "space_group": "P2/m", "property": "magnetic ground state among collinear orders", "method": {"name": "r²SCAN+rVV10", "program": "dft", "known_error": "On compounds of Ce, Yb and the actinides in our tests, it told rightly whether a magnet has a net moment or is an antiferromagnet in 29 of 41, and gave moments to 30 of 43 that have no magnetic order."}, "notes": ["The moments are spins alone, and a site's is that within a sphere whose radius is about 0.4 of its atom's shortest bond.", "A label such as Cl2 counts that element's sites, in the structure's order.", "The values with spin–orbit coupling rest on a further run, with no atom moved and the spins started along c. All the others leave it out. A small change in an actinide's spin doesn't show that the coupling matters little.", "A partly filled 5f shell has several states in r²SCAN, and a calculation can end in one that is up to 0.1 eV per atom above the lowest, with another gap and another ranking of the magnetic orders.", "The moments on plutonium are the spins alone, without the orbital moment, which opposes the spin and is usually as large or larger. The real moments on plutonium, and their order, may be quite different, or they may vanish.", "r²SCAN puts the filled 5f levels of plutonium too high and the empty ones too low, so the real gap may be much wider than r²SCAN's, as it was by 1.5 to 2 eV in our tests of three dioxides."], "caution": "Some of these results are doubtful; see the notes after them.", "structure": {"cell": {"a": 4.848, "b": 9.5, "c": 6.955, "beta": 90.71}, "sites": [["Na", "2i", 0, 0.2395, 0], ["Ba", "1g", 0.5, 0, 0.5], ["Pu", "1h", 0.5, 0.5, 0.5], ["Cl", "2m", 0.005, 0, 0.7628], ["Cl", "2n", 0.0028, 0.5, 0.7193], ["Cl", "4o", 0.4971, 0.2834, 0.2524]], "relaxed_in": "r²SCAN+rVV10", "starting_structure": "a calculated one from the Alexandria database"}, "values": {"magnetic_order": "ferromagnetic", "kind_of_order_is_decided_in_this_method": false, "net_moment_μB_per_formula_unit": 4.0, "magnetisation_T": 0.15, "site_moments_μB": {"Pu": 3.98, "Cl2": -0.05}, "with_spin_orbit": {"sizes_of_spin_moments_μB": {"Pu": 3.79}, "net_spin_moment_μB_per_formula_unit": 3.85}, "without_it_on_the_same_k_points": {"sizes_of_spin_moments_μB": {"Pu": 3.98}, "net_spin_moment_μB_per_formula_unit": 4.0}, "list_of_orders": [{"order": "spins opposed in none of the Pu–Pu pairs at 4.85 Å, all at 6.96 Å and all at 9.50 Å", "energy_meV_per_magnetic_atom": -0.3}, {"order": "spins opposed in none of the Pu–Pu pairs at 4.85 Å, all at 6.96 Å and none at 9.50 Å", "energy_meV_per_magnetic_atom": -0.2}, {"order": "spins opposed in none of the Pu–Pu pairs at 4.85 Å, all at 6.96 Å and half at 9.50 Å", "energy_meV_per_magnetic_atom": -0.2}, {"order": "spins opposed in none of the Pu–Pu pairs at 4.85 Å, none at 6.96 Å and all at 9.50 Å", "energy_meV_per_magnetic_atom": 0.0}, {"order": "parallel spins", "energy_meV_per_magnetic_atom": 0}, {"order": "spins opposed in all of the Pu–Pu pairs at 4.85 Å, all at 6.96 Å and none at 9.50 Å", "energy_meV_per_magnetic_atom": 1.4}]}, "ground_state": {"method": "r²SCAN+rVV10", "program": "dft", "energy_above_hull_meV_per_atom": 60}, "notes_on_the_results": {"notes": ["By their coarse meshes of k-points, the list's energies can be several meV off.", "The crystal's relaxation moved far from the starting structure.", "The magnetic order is undecided, since the lowest states are too close to rank with confidence. One of them has opposed spins and no net moment, and the values are for another.", "No state is clearly lower than this one, of those found from 13 collinear starts. The list's distances and energies, per Pu, are from rougher runs with fewer k-points, on the structure relaxed from parallel spins. With the two compared states relaxed and with the full k-points, the best other state lies 0.3 meV per Pu lower. That is so slight that parallel spins are shown by convention. In the rougher runs, an opposed order at +1.4 meV per Pu has a gap in r²SCAN+rVV10 that is 0.13 eV wider than parallel spins'. The list leaves out further states, from +1.5 up."]}}